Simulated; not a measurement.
{"formula": "C8F8", "space_group": "I4_1/a", "property": "orbital make-up of the electronic states", "method": {"name": "r²SCAN+rVV10, with Löwdin's projections of the states", "program": "our DFT code", "known_error": "In our tests on 61 crystals, our DFT code and VASP agreed within 0.05 eV on a centre and 1 point on a share nine times in ten, but another choice of orbitals often changes a share by 10 to 60% of itself, and typically moves a centre by 0.1 eV, or by 0.3 for an early metal's d and 0.7 for a metal's p."}, "notes": ["Our DFT code projects the states on free atoms' orbitals, made orthogonal by Löwdin's method, and our own script averages over energy, so counts and shares are approximate.", "A shell's centre is the mean energy of the middle 80% of its filled states, over all its element's atoms, and its marks are the means around their 10% and 90% points. Its count includes its share of the bonds, so a formally empty shell has one too.", "What a shell has below the lowest energy that is counted, as in the 2s bands of N, O and F, is left out, so its count can be short.", "Energies are from the valence-band top, and states are counted down to −12 eV. A shell may have gaps between its marks, so its centre is a mean and needn't be a level. Weight in a distant band can pull a mark far out, and the centre too.", "The shares of the highest filled and the lowest empty state are means over any states that are degenerate with them. Those within 0.3 eV can differ, since a flatter band nearby can outweigh that state.", "The rest of the states lies in shells that aren't named, such as most elements' outer s, or in no orbital, as between the atoms.", "The remaining notes are on the crystal's structure and ground state.", "In a crystal of molecules, the gap in r²SCAN+rVV10 was typically 35 to 45% narrower than by G₀W₀ in our tests."], "structure": {"origin_choice": 2, "cell": {"a": 8.367, "c": 21.547}, "sites": [["C", "16f", 0.0244, 0.159, 0.2197], ["C", "16f", 0.0249, 0.1702, 0.3982], ["C", "16f", 0.0255, 0.1706, 0.2892], ["C", "16f", 0.0523, 0.0872, 0.3433], ["F", "16f", 0.0458, 0.0989, 0.4525], ["F", "16f", 0.0882, 0.4383, 0.195], ["F", "16f", 0.1015, 0.4367, 0.6549], ["F", "16f", 0.1237, 0.4133, 0.0595]], "relaxed_in": "r²SCAN+rVV10", "starting_structure": "a measured one from the Crystallography Open Database"}, "values": {"filled_shells": {"C 2p": {"electrons_per_atom": 2.2, "centre_eV": -5.43, "lower_mark_eV": -9.7, "upper_mark_eV": -0.4}, "F 2p": {"electrons_per_atom": 5.3, "centre_eV": -5.49, "lower_mark_eV": -8.9, "upper_mark_eV": -2.9}}, "shares_within_0.3_eV_of_the_valence_band_top_percent": {"C 2p": 74, "F 2p": 25, "the rest": 1}, "shares_within_0.3_eV_of_the_conduction_band_bottom_percent": {"C 2p": 86, "F 2p": 10, "the rest": 4}, "shares_of_the_highest_filled_state_percent": {"C 2p": 73, "F 2p": 26, "the rest": 1}, "shares_of_the_lowest_empty_state_percent": {"C 2p": 85, "F 2p": 10, "the rest": 4}}, "ground_state": {"method": "r²SCAN+rVV10", "program": "our DFT code", "energy_above_hull_meV_per_atom": 330, "magnetic_order": "none"}, "notes_on_the_results": {"notes": ["The remaining notes are on the crystal's structure and ground state.", "Its volume ends 7% smaller than in the measured structure from which it began. The calculation leaves out thermal and zero-point expansion."]}, "run_times": {"this_property": ["Our DFT code, r²SCAN+rVV10 single point with density of states (64 atoms, 4×4×4 k-mesh, 7×7×7 k-mesh for the density of states): 2.4 min on 16 vCPUs (Intel Xeon)."]}}